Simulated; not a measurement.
{"material": "rutile TiO₂ with 1 Sn for Ti in 8 formula units, as a (101) film clamped to the lattice of MoO₂", "wanted": "its permittivity, soft modes and gap, as a capacitor's dielectric", "series": ["rutile TiO₂ with 1 M for Ti in 8 formula units, as a (101) film clamped to the lattice of MoO₂: M changes", "rutile TiO₂ with 1 Sn for Ti in 8 formula units, as a (hkl) film clamped to the lattice of MoO₂: the film's plane changes", "rutile TiO₂ with 1 Sn for Ti in 8 formula units, as a (101) film clamped to the lattice of an electrode: the electrode changes"], "method": "Plane-wave PAW DFT in VASP 6.6.1 (a patched build, r10), at 0 K and without spin, in a neutral periodic cell, Ti₇SnO₁₆. It has a cutoff of 600 eV, mostly the GW potentials, a correction for Pulay stress, and 16 k-points, moved a quarter of a step off Γ. The learned potential PET-MAD searched for distortions from 33 shaken starts, and PBEsol relaxed its lowest 3 minima and went on from the lowest. Each functional relaxed the atoms and the lattice itself, and went on downhill wherever a vibration at Γ was unstable, alone or with a strain, whose stiffness was taken from the learned potential. So only distortions with this cell's period were tried. The film is a bulk cell with no surfaces, which can stretch and shear out of its plane. Its strain is counted from the stress-free cell's lattice in the same functional, with the shear that its dopants' order gives it, and is positive in tension. The electrode gives only its lattice, which is relaxed in that functional without spin, in a cell that lets its Mo atoms pair. The misfit is between the two crystals' lattices, each averaged to its ideal phase's symmetry. Force constants are by central differences: along all 69 directions in PBEsol, and along the soft and polar ones (9 in r²SCAN+rVV10 and 11 in the LDA) in the others, with PBEsol's between the rest. Optical permittivities and Born charges are by perturbation theory, which VASP doesn't have for meta-GGAs. So each permittivity that is labelled r²SCAN+rVV10 has that functional's structure and forces, but PBEsol's optical part and Born charges on that structure. For fields of 1 MV/cm, the atoms are relaxed at fixed strain under the field's forces on their zero-field Born charges, with the symmetry that the field leaves. Gaps are on a finer mesh through Γ. A hybrid's is for the r²SCAN+rVV10 structure, as PBEsol's gap there plus the hybrid's change from it on a coarse mesh. The dielectric-dependent hybrid is PBE0 with its share of exact exchange set to 1 over PBEsol's mean optical permittivity there.", "definitions": "Permittivities are relative and at fixed strain, for one domain with classical ions at 0 K, and have no part from moving walls, hopping defects or carriers. a, b and c are the conventional axes of the ideal rutile structure, as this cell deforms them. Where it shears them, values along a, b and c are along the three perpendicular directions that lie nearest to them. A mean is a third of the trace. A numerical range is for every force constant being 0.1 eV/Å² stiffer or softer, and a permittivity is given as over a value where a direction that carries a dipole is too flat to resolve. The permittivity between two fields is the change in electric displacement over the change in field, each applied to the relaxed cell. An axis's soft mode is the lowest transverse vibration that gives at least a tenth of the ions' permittivity along it, or else the one that gives most. Where several give about a tenth, a slight change in the forces can change which that is. Even with no strain, a film's plane can split equal vibrations, and so their share. A negative frequency is an imaginary one. A polar distortion is one that allows a polarisation which the ions on their ideal sites wouldn't, and may be only a dopant's off-centring. Shifts are from the nearest ideal sites, less the anions' mean shift. Their polarisation has no part from the electrons, and includes that of the atoms that move around a dopant or vacancy, which isn't ferroelectricity. Space groups hold within 0.012 Å, and coordinations are Hoppe's effective ones. A cell's framework is the bonds of the cations on Ti's sites, up to 1.3 times each one's mean length. The cell counts as its phase while it keeps most of the ideal framework's bonds, gains few others, and keeps roughly its shape, so it may be tilted, distorted, or rebuilt around a dopant.", "known_errors": ["Against measurements, where the first method is judged by marks that were set beforehand. In these checks alone, a cell with any polar distortion counts as having a 1/ε of 0, since none of the measured crystals is ferroelectric.", "1/ε of rutile, anatase, SnO₂ and GeO₂ at room temperature, in r²SCAN+rVV10, PBEsol and the LDA: 7 values are off by a mean 27%, 31% and 21%, or with signs −23%, −31% and −19% (mark 20%). That misses.", "1/ε of rutile, titanates and BaZrO₃ under 50 K, in r²SCAN+rVV10, PBEsol and the LDA: 6 values are off by a mean 32%, 49% and 31%, or with signs −27%, −49% and −2.7% (mark 20%). That misses.", "1/ε between undoped oxides or their axes, in r²SCAN+rVV10, PBEsol and the LDA: 20 changes are off by 23%, 24% and 26% of their mean size (mark 50%); the sign is right in 20, 20 and 20 of 20 (mark 80%). That passes. Scored again afterwards, with each polar cell's own permittivity: 20 changes are off by 24%, 26% and 26% of their mean size; the sign is right in 20, 19 and 20 of 20.", "1/ε with doping or alloying, in rutile, perovskites and MgO, where Al in rutile has only a sign, in r²SCAN+rVV10, PBEsol and the LDA: 7 changes are off by 132%, 122% and 136% of their mean size (mark 50%); the sign is right in 8, 5 and 7 of 10 (mark 80%). That misses. Scored again afterwards, with each polar cell's own permittivity: 7 changes are off by 62%, 72% and 63% of their mean size; the sign is right in 8, 6 and 7 of 10.", "Anatase's soft mode under strain, with no measurement on strained rutile, in r²SCAN+rVV10, PBEsol and the LDA: 3 changes are off by 113%, 121% and 62% of their mean size (mark 50%); the sign is right in 3, 3 and 3 of 3 (mark 100%). That misses.", "SrTiO₃'s permittivity between ±1 MV/cm at room temperature, from a fit that is probably extrapolated, and which of two directions in rutile a field lowers more, in r²SCAN+rVV10, PBEsol and the LDA: 1 value is off by 39%, 54% and 17%, or with signs 39%, 54% and 17% (mark 30%); the sign is right in 1, 1 and 1 of 1 (mark 100%). That misses.", "Undoped oxides' soft modes at room temperature, in r²SCAN+rVV10, PBEsol and the LDA: 11 values are off by a mean 17%, 27% and 15%, or with signs −14%, −27% and −9% (mark 15%). That misses.", "Lattice constants from rutile to RuO₂, IrO₂ and SnO₂, in r²SCAN+rVV10, PBEsol and the LDA: 6 changes are off by 10%, 17% and 16% of their mean size (mark 20%); the sign is right in 6, 6 and 6 of 6 (mark 100%). That passes.", "Undoped oxides' lattice constants at room temperature, in r²SCAN+rVV10, PBEsol and the LDA: 12 values are off by a mean 0.2%, 0.3% and 1.2%, or with signs −0.2%, −0.3% and −1.2% (mark 0.5%). That passes.", "Undoped oxides' optical permittivity, which for the first method is PBEsol's on its structure, in r²SCAN+rVV10, PBEsol and the LDA: 7 values are off by a mean 15%, 16% and 15%, or with signs 15%, 16% and 15% (mark 10%). That misses.", "Undoped oxides' gaps, mostly optical ones, in HSE06, the dielectric-dependent hybrid, r²SCAN+rVV10, PBEsol and the LDA: 18 values are off by a mean 8%, 6%, 29%, 42% and 40%, or with signs −2.6%, 3.0%, −29%, −42% and −40% (mark 10%); 11 changes are off by 38%, 20%, 38%, 48% and 43% of their mean size (mark 50%); the sign is right in 10, 11, 10, 9 and 10 of 11 (mark 80%). That passes.", "Undoped rutile TiO₂ is much too soft here. Its permittivity in r²SCAN+rVV10 is about 270 along a and 440 along c, against a measured 90 and 167 at room temperature, and 115 and 251 at 4 K (Samara and Peercy). So it probably turns polar too readily with strain or dopants. In PBEsol even the stress-free crystal distorts, by its vibration at (½, ½, ¼), which the real one doesn't.", "A ferroelectric cell's permittivity is that of one frozen domain. So a dopant or strain that makes it more polar can lower it here, and yet raise it at room temperature, by bringing the Curie point nearer. No such permittivity has a check against measurements.", "A finer k-mesh moved a soft mode's force constant by up to 0.1 eV/Å² in rutile, anatase and SrTiO₃, which is about 3% of a permittivity of 100, and 30% of one of 1,000. Equivalent axes can differ by as much. Four cases were repeated whole on finer meshes, which moved their gaps by under 1%.", "In the first 63 repeats in Quantum ESPRESSO, with other potentials, PBEsol's 1/ε differed by a median 3%. Soft crystals differed more: KTaO₃'s permittivity was about 330 here and 2,500 there, and BaO's 109 and 75.", "A doped cell is one arrangement, and not an average over them. So the arrangement, and the cell's shape, can decide the sign of a change, and of a trend with the share.", "The learned potential slightly favours polar forms. Of the first 135 cells that were searched again from another seed, two ended lower, by 1 and 4 meV per formula unit. "], "doubts": ["Some of these results are doubtful; see the notes after them."], "static_permittivity_normal_to_the_film": {"r²SCAN+rVV10": 120, "PBEsol": 126, "LDA": 122}, "static_permittivity_along_a_b_c": {"r²SCAN+rVV10": [84.7, 95.8, 129], "PBEsol": [74.3, 81.7, 137], "LDA": [104, 131, 134]}, "mean_static_permittivity": {"r²SCAN+rVV10": 103, "PBEsol": 97.6, "LDA": 123}, "principal_static_permittivities": {"r²SCAN+rVV10": [83.1, 96.7, 129], "PBEsol": [70.0, 84.7, 138], "LDA": [89.9, 125, 153]}, "optical_permittivity_along_a_b_c": {"PBEsol on the r²SCAN+rVV10 structure": [6.06, 6.29, 7.82], "PBEsol": [6.0, 6.2, 7.75], "LDA": [6.19, 6.42, 7.93]}, "normal to the film": {"static_permittivity's_numerical_range": {"r²SCAN+rVV10": [115, 126], "PBEsol": [120, 133], "LDA": [117, 128]}, "permittivity_between_fields_of_±1_MV_per_cm": {"r²SCAN+rVV10": 120, "PBEsol": 125, "LDA": 132}, "polarisation_gained_in_each_field_uC_per_cm2": {"r²SCAN+rVV10": [10.79, 10.26], "PBEsol": [11.34, 10.66], "LDA": [12.71, 10.44]}, "energy_stored_in_each_field_J_per_cm3": {"r²SCAN+rVV10": [5.42, 5.06], "PBEsol": [5.69, 5.21], "LDA": [5.15, 5.15]}}, "soft_mode_along_a_b_c_per_cm": {"r²SCAN+rVV10": [65, 65, 102], "PBEsol": [72, 72, 99], "LDA": [53, 53, 109]}, "its_share_of_the_ions'_permittivity": {"r²SCAN+rVV10": [0.35, 0.27, 0.49], "PBEsol": [0.28, 0.12, 0.5], "LDA": [0.41, 0.43, 0.42]}, "the_cell's_lowest_and_highest_optical_vibration_per_cm": {"PBEsol": [72, 761]}, "gap_eV": {"r²SCAN+rVV10": 2.49, "PBEsol": 2.13, "LDA": 2.06, "HSE06": 3.73, "dielectric-dependent hybrid": 3.51}, "dielectric-dependent_hybrid's_share_of_exact_exchange": 0.149, "space_group": {"r²SCAN+rVV10": "P1, with a polar distortion", "PBEsol": "P1, with a polar distortion", "LDA": "P1, with a polar distortion"}, "a_b_c_A": {"r²SCAN+rVV10": [4.632, 4.848, 2.956], "PBEsol": [4.643, 4.846, 2.948], "LDA": [4.593, 4.814, 2.926]}, "angles_deg": {"r²SCAN+rVV10": [90.1, 92.2, 90.2], "PBEsol": [90.1, 91.9, 90.3], "LDA": [90.1, 92.4, 90.0]}, "volume_per_formula_unit_A3": {"r²SCAN+rVV10": 33.17, "PBEsol": 33.15, "LDA": 32.32}, "mean_polar_shift_of_Ti_along_a_b_c_A": {"r²SCAN+rVV10": [-0.024, 0.029, 0.005], "PBEsol": [-0.026, 0.031, 0.004], "LDA": [-0.017, 0.021, 0.004]}, "polarisation_of_the_ions'_shifts_by_formal_charges_uC_per_cm2": {"r²SCAN+rVV10": 6.2, "PBEsol": 6.6, "LDA": 4.5}, "as_a_film": {"normal_along_a_b_c": [0.54, 0.0, 0.84], "electrode's_a_c_A": {"r²SCAN+rVV10": [4.848, 2.781], "PBEsol": [4.846, 2.773], "LDA": [4.814, 2.758]}, "strain_of_a_c_that_sets_the_plane_percent": {"r²SCAN+rVV10": [5.17, -6.78], "PBEsol": [4.82, -6.74], "LDA": [5.17, -6.6]}, "mean_stress_in_the_plane_GPa": {"r²SCAN+rVV10": 9.2, "PBEsol": 7.5, "LDA": 9.7}, "energy_over_the_stress-free_cell_meV_per_formula_unit": {"r²SCAN+rVV10": 74.8, "PBEsol": 56.6, "LDA": 76.1}}, "what_explains_them_in_r²SCAN+rVV10": {"by_element": {"Ti": {"mean_bond_A": 1.952, "shortest_bond_A": 1.854, "coordination": 5.4, "largest_shift_A": 0.22, "mean_PBEsol_born_charge_along_a_b_c_e": [5.26, 5.5, 7.23]}, "Sn": {"mean_bond_A": 2.067, "shortest_bond_A": 2.036, "coordination": 6.0, "largest_shift_A": 0.01, "mean_PBEsol_born_charge_along_a_b_c_e": [4.45, 4.89, 5.2]}, "O": {"largest_shift_A": 0.11, "mean_PBEsol_born_charge_along_a_b_c_e": [-2.58, -2.71, -3.49]}}, "framework's_bonds": {"ideal": 48, "lost": 0, "new": 0}, "valence_edge": {"over_the_mean_potential_at_the_oxygen_cores_eV": 122.64, "elements'_shares": {"O": 0.97}}, "conduction_edge": {"over_the_mean_potential_at_the_oxygen_cores_eV": 125.13, "elements'_shares": {"Ti": 0.94, "O": 0.05}}}, "changes": {"from": "rutile TiO₂ with 1 Sn for Ti in 8 formula units, stress-free", "1000 over the mean static permittivity": {"r²SCAN+rVV10": 5.8, "PBEsol": 6.6, "LDA": 5.3, "methods_agree_on_the_sign": "yes"}, "the gap, in eV": {"r²SCAN+rVV10": 0.2, "PBEsol": 0.21, "LDA": 0.19, "HSE06": 0.2, "dielectric-dependent hybrid": 0.3, "methods_agree_on_the_sign": "yes"}}, "r²SCAN+rVV10_structure": {"cell_A": [[4.623, 4.838, 0.168], [4.635, -4.858, 0.167], [-4.191, 0.017, -6.064]], "fractional_positions": {"Ti": "0.3619 0.9027 0.7574; 0.8891 0.3463 0.7426; 0.2703 0.2659 0.5016; 0.6247 0.1048 0.2499; 0.9795 0.9913 0.9979; 0.7354 0.7300 0.4991; 0.5137 0.5037 0.9977", "Sn": "0.1258 0.6285 0.2502", "O": "0.3690 0.1832 0.7521; 0.3807 0.5613 0.7427; 0.0595 0.7543 0.5176; 0.4563 0.7643 0.5117; 0.1323 0.3155 0.2486; 0.1174 0.9392 0.2511; 0.1903 0.4996 0.9826; 0.8834 0.0719 0.7516; 0.8689 0.6907 0.7577; 0.5569 0.2421 0.4996; 0.9373 0.2526 0.4927; 0.6184 0.4391 0.2536; 0.3126 0.9966 0.0066; 0.6927 0.0087 0.9996; 0.6300 0.8180 0.2463; 0.7938 0.4897 0.9896"}}, "notes_on_the_results": {"doubts": ["The dopants have one of several orientations to the film, the same at every strain. In the stress-free cell, PBEsol's permittivity is 357 normal to this plane, and 209 to 357 over the planes that are equivalent without dopants or distortions.", "In r²SCAN+rVV10, PBEsol and the LDA the cell is polar, so its permittivity may be a frozen ferroelectric's, and far from that at room temperature."]}, "run_times": ["a search with the learned potential PET-MAD, 3 runs (12 to 24 atoms): 35 to 134 s each on 16 vCPUs (AMD EPYC).", "PBEsol relaxation in VASP, 7 runs (12 to 24 atoms): 153 to 424 s each on 16 vCPUs (AMD EPYC, Intel Xeon).", "PBEsol forces on displaced atoms in VASP, 16 runs (24 atoms): 622 to 1,558 s each on 16 vCPUs (AMD EPYC, Intel Xeon).", "r²SCAN+rVV10 relaxation in VASP, 3 runs (12 to 24 atoms): 631 to 1,164 s each on 16 vCPUs (AMD EPYC, Intel Xeon).", "PBEsol permittivity and Born charges by perturbation theory in VASP, 3 runs (24 atoms): 1,188 to 1,631 s each on 16 vCPUs (AMD EPYC, Intel Xeon).", "r²SCAN+rVV10 forces on displaced atoms in VASP, 10 runs (24 atoms): 677 to 1,112 s each on 16 vCPUs (AMD EPYC, Intel Xeon).", "r²SCAN+rVV10 relaxation under constant forces in VASP, 4 runs (24 atoms): 895 to 1,748 s each on 16 vCPUs (AMD EPYC).", "r²SCAN+rVV10 levels on a fine mesh in VASP (24 atoms): 698 s on 16 vCPUs (AMD EPYC).", "PBEsol relaxation under constant forces in VASP, 2 runs (24 atoms): 269 to 316 s each on 16 vCPUs (AMD EPYC).", "PBEsol levels on a fine mesh in VASP, 3 runs (24 atoms): 222 to 312 s each on 16 vCPUs (AMD EPYC).", "LDA relaxation in VASP, 3 runs (12 to 24 atoms): 377 to 458 s each on 16 vCPUs (AMD EPYC).", "LDA forces on displaced atoms in VASP, 5 runs (24 atoms): 404 to 1,683 s each on 16 vCPUs (AMD EPYC, Intel Xeon).", "LDA permittivity and Born charges by perturbation theory in VASP (24 atoms): 1,101 s on 16 vCPUs (AMD EPYC).", "LDA relaxation under constant forces in VASP, 2 runs (24 atoms): 346 to 941 s each on 16 vCPUs (AMD EPYC).", "LDA levels on a fine mesh in VASP (24 atoms): 332 s on 16 vCPUs (AMD EPYC).", "HSE06 single point in VASP, 2 runs (24 atoms): 686 to 847 s each on 32 vCPUs (AMD EPYC, Intel Xeon).", "dielectric-dependent hybrid single point in VASP (24 atoms): 805 s on 32 vCPUs (AMD EPYC)."]}